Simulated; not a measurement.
{"property": "core-level binding energies and their shifts (XPS)", "surface": "GaN(0001), with NH₂ on three in four of the top Ga atoms and NH₃ on the rest", "species": "AcOH (acetic acid), after a reaction on the surface. It is split into C2H3O2 (with no bond to the surface) and H (bonded to the surface's N). Within the adsorbate 1 O–H bond opened.", "structure_from": "r²SCAN+rVV10 in our DFT code relaxed it, after a search with a learned potential. That search was for the whole adsorbate and met this product on the way, so other products may lie lower, and the barrier to it wasn't calculated. In that functional it lies at -0.81 eV from the clean slab and the free adsorbate.", "series": ["Core levels of the products of the adsorption of AcOH on NHx-ended nitrides, changing the nitride", "Core levels of the products of the adsorption of AcOH on GaN(0001), changing how the surface is ended"], "slab": "The slab was cut from the bulk crystal, with 4 bilayers, and H on three in four of the back's N atoms, which fills its bands. The lowest 2 bilayers and those H are held. The best arrangements from annealing with the learned potential PET-MAD-S were at most 0.01 eV lower in DFT. Here its cell has 60 N, 48 Ga, 40 H, 2 C and 2 O in all, on 1.05 nm², which makes 0.95 of the added species per nm². The slab is undoped, so the field of the crystal's spontaneous polarisation isn't screened by carriers.", "definition": "A binding energy is the energy that takes one electron out of that atom's core shell, with the other electrons relaxed and the nuclei held, as in the main line of an X-ray photoelectron spectrum (XPS). It counts from the clean face's vacuum level, with the substrate's own lines held where they are on the clean face, as spectra are aligned in practice. A measured spectrum counts from the sample's Fermi level, and so lies several eV lower, so it's the distances between the lines here, the substrate's included, that compare with one. A shift is this line less the other, so that a positive one is a higher binding energy. Its initial-state part is the change in the depth of the shell's Kohn–Sham level without a hole, and its final-state part is the rest, which is negative where the hole is better screened. Satellites, multiplets and vibrations are left out.", "method": "Plane-wave PAW DFT in VASP 6.6.1, in r²SCAN, HSE06 and PBEsol, all on that one structure, with a cutoff of 450 eV, real-space projectors, Gaussian smearing of 0.05 eV, a shifted 2×2 mesh, and the Coulomb kernel cut off across the vacuum. The PAW files are N_GW, Ga_d, H, C and O. Each energy is the difference of two self-consistent total energies, with and without the hole (ΔSCF). The hole is spherical and has no spin, and the rest of the core is frozen. The runs have no spin. The electron leaves the slab. Our own classical correction turns the thin slab, with a hole in every cell, into a thick solid with one hole. It treats the hole as a charge in a layered dielectric (after Komsa and Pasquarello, Phys. Rev. Lett. 110, 095505, 2013), whose permittivity is the slab's own answer to a field in r²SCAN. With a hole the bands' fillings are held, with few or no empty bands, so VASP's warnings of too few bands and of their order are expected. The energy is minimised until a step gains under 3 meV, or for at most 16 steps (twice, if those still gain over 30), in PBEsol from the ground state's orbitals, and then in each other functional from the last one's. That aims at the state which grows out of the ground state, though where the hole pulls an empty level down, electrons can drift into it. HSE06 took one point of that mesh, plus r²SCAN's change from there to the whole mesh. Charges are Bader's, from critic2, and count the hole's own. They're only a rough guide to a shift, since a hole makes its atom's basin swell, and the border between two atoms of one element moves easily. So a species' gain of Bader electrons overstates what the hole draws from the slab, most of all where its atom is bonded to the surface. A bond here is a distance within about 0.4 Å of the sum of two covalent radii.", "scale": "The calculation gives only differences, so each functional is made to match one measured line of each element, which no shift depends on: O 1s at 539.9 eV in H2O gas (as given by Ozaki et al., 2016); C 1s at 290.84 eV in CH4 gas (as given by Wang and Chong, 2025); N 1s at 405.52 eV in NH3 gas (as given by Jana and Herbert, 2023); Ga 2p3/2 at 1116.4 eV from the Fermi level in gallium (as given by the X-Ray Data Booklet), with HSE06 made to match r²SCAN on GaMe3 gas instead. ", "known_errors": "Our lab check was on OH, water and small molecules on oxides, half of them on TiO₂. r²SCAN missed 14 measured shifts between two lines of one element in one sample by 0.30 eV on average, or 11% of their mean size (HSE06 by 0.31 eV and PBEsol by 0.29 eV), and by 1.1 at most, and had the right sign in 14 of the 14 of 0.2 eV or more. It missed 4 distances between lines of unlike elements by 0.34 eV on average, or 0.16% (HSE06 by 0.26 eV and PBEsol by 0.53 eV), and by 0.5 at most. That met our own marks. It had no case like this one, with such a species on this sort of substrate, so these values' errors may be larger. The scale of Ga is set in a metallic crystal, and carries over to other materials less well. On such scales r²SCAN's binding energies of gases were off from measurements by -0.1 to +0.1 eV for Sn, -1.2 to -0.3 eV for Ti, -1.1 to -0.3 eV for Cr, +0.3 to +0.4 eV for Fe and +0.2 to +0.9 eV for Co (at most 0.3%), and no other element was tested. A distance between such a line and another element's has that error too, and shifts between like compounds should be surer. On the molecules by which we chose the PAW files, r²SCAN's shifts differed on average from those of all-electron PySCF, whose whole core relaxes, by 0.03 eV for O (2%; 8 molecules; 0.05 eV in the final-state part alone), 0.05 eV for C (1%; 10 molecules; 0.03 eV in the final-state part alone), 0.04 eV for N (1%; 8 molecules; 0.02 eV in the final-state part alone) and 0.04 eV for Ga (2%; 4 molecules; 0.29 eV in the final-state part alone). In tests on a few insulators and semiconductors, a line moved by 0.03 eV on average and 0.16 at most with the holes twice as far apart, at the same coverage (21 holes, in PBEsol); by 0.03 eV on average and 0.10 at most with a thicker slab (9 holes, in PBEsol); by 0.01 eV on average and 0.08 at most with a finer k-mesh (15 holes, in PBEsol); by 0.03 eV on average and 0.13 at most with a cutoff of 600 eV and exact projectors (9 holes, in r²SCAN). Between our thin slabs of one compound, the distance of the substrate's own lines from each other varies by up to about 0.4 eV (0.7 in SrTiO₃). No shift of a surface species from a free molecule was checked against measurements, and such a one also has the error of the face's vacuum level. The lines are for this coverage, and include the field of the species in the other cells. In three PBEsol tests outside metals, a quarter of the coverage moved a line by 0.14 to 0.37 eV, or 14 to 27% of the species' change to the vacuum level. A line also depends on its structure: bonds 0.02 Å shorter moved one molecule's Hf 4f by 0.22 eV.", "substrate": {"about": "Its own lines are of a hole on one atom near the clean slab's middle, which is only 6 Å under its outermost atoms, moved by their initial-state shifts to the mean of that element's atoms there.", "doubt": "This polar slab has a field of its own, which tilted the inner levels by about 0.12 eV a bilayer in a PBEsol test of one ending. That lowers the top's lines against the substrate's own by roughly 0.2 eV, which isn't taken out, and can be most of a shift.", "binding_energy_eV": {"Ga 2p3/2": {"r²SCAN": 1120.94, "HSE06": 1121.0, "PBEsol": 1120.78}, "N 1s": {"r²SCAN": 400.94, "HSE06": 401.04, "PBEsol": 401.15}}, "standard_deviation_of_those_atoms'_levels_in_r²SCAN_eV": {"Ga": 0.07, "N": 0.01}, "electronic_permittivity_in_the_slab's_middle_in_r²SCAN": 5.4, "change_of_the_vacuum_level_from_the_clean_face's_in_r²SCAN_eV": 0.78}, "lines": [{"line": "O 1s", "atom": "O1", "which_is": "O in C2H3O2 (which has no bond to the surface), bonded to C", "atoms_like_it_with_itself": 2, "bond_lengths_ang": {"C": [1.25]}, "hydrogen_bonds": ["accepted from N, 2.06 Å from the H", "accepted from N, 1.99 Å from the H"], "height_over_the_clean_face's_outermost_heavy_atom_ang": 2.2, "binding_energy_eV": {"r²SCAN": 534.74, "HSE06": 534.68, "PBEsol": 534.87}, "shifts": [{"from": "free AcOH's O bonded to C", "eV": {"r²SCAN": -3.45, "HSE06": -3.51, "PBEsol": -3.39}, "initial-state_part_in_r²SCAN_eV": -1.74, "final-state_part_in_r²SCAN_eV": -1.71}], "in_r²SCAN": {"bader_charge_without_and_with_the_hole_e": [-1.27, -0.72], "species'_gain_of_bader_electrons_with_the_hole": 0.12, "range_of_the_like_atoms'_initial-state_shifts_from_this_one_eV": [0.0, 0.19], "correction_for_the_hole's_images_already_included_eV": 3.78}}, {"line": "C 1s", "atom": "C2", "which_is": "C in C2H3O2 (which has no bond to the surface), bonded to 2 O and C", "atoms_like_it_with_itself": 1, "bond_lengths_ang": {"O": [1.25, 1.28], "C": [1.51]}, "height_over_the_clean_face's_outermost_heavy_atom_ang": 2.7, "binding_energy_eV": {"r²SCAN": 291.8, "HSE06": 292.01, "PBEsol": 291.74}, "shifts": [{"from": "free AcOH's C bonded to 2 O and C", "eV": {"r²SCAN": -3.46, "HSE06": -3.47, "PBEsol": -3.43}, "initial-state_part_in_r²SCAN_eV": -1.8, "final-state_part_in_r²SCAN_eV": -1.66}], "in_r²SCAN": {"bader_charge_without_and_with_the_hole_e": [1.68, 0.46], "species'_gain_of_bader_electrons_with_the_hole": 0.14, "correction_for_the_hole's_images_already_included_eV": 3.83}}, {"line": "C 1s", "atom": "C3", "which_is": "C in C2H3O2 (which has no bond to the surface), bonded to 3 H and C", "atoms_like_it_with_itself": 1, "bond_lengths_ang": {"H": [1.09, 1.09, 1.09], "C": [1.51]}, "height_over_the_clean_face's_outermost_heavy_atom_ang": 4.2, "binding_energy_eV": {"r²SCAN": 288.87, "HSE06": 288.91, "PBEsol": 288.89}, "shifts": [{"from": "free AcOH's C bonded to 3 H and C", "eV": {"r²SCAN": -2.71, "HSE06": -2.7, "PBEsol": -2.67}, "initial-state_part_in_r²SCAN_eV": -1.58, "final-state_part_in_r²SCAN_eV": -1.13}], "in_r²SCAN": {"bader_charge_without_and_with_the_hole_e": [0.02, -1.07], "species'_gain_of_bader_electrons_with_the_hole": 0.09, "correction_for_the_hole's_images_already_included_eV": 4.12}}, {"line": "N 1s", "atom": "N4", "which_is": "surface N bonded to 3 H and Ga", "atoms_like_it_with_itself": 1, "bond_lengths_ang": {"H": [1.02, 1.03, 1.06], "Ga": [1.97]}, "hydrogen_bonds": ["donated to N, 2.15 Å from the H", "donated to N, 1.90 Å from the H", "donated to O, 1.61 Å from the H"], "height_over_the_clean_face's_outermost_heavy_atom_ang": -0.1, "binding_energy_eV": {"r²SCAN": 403.4, "HSE06": 403.47, "PBEsol": 403.31}, "shifts": [{"from": "the substrate's own line", "eV": {"r²SCAN": 2.46, "HSE06": 2.42, "PBEsol": 2.16}, "initial-state_part_in_r²SCAN_eV": 0.92, "final-state_part_in_r²SCAN_eV": 1.54}], "in_r²SCAN": {"bader_charge_without_and_with_the_hole_e": [-1.4, -1.35], "correction_for_the_hole's_images_already_included_eV": 3.32}}], "agreement_of_the_functionals": {"shifts_whose_sign_they_agree_on": 4, "shifts_whose_sign_they_disagree_on": 0, "their_mean_span": "0.13 eV, or 4% of the shifts' mean size"}, "clean_face's_top_atoms'_binding_energies_in_r²SCAN_eV": ["N bonded to 2 H and Ga, 0.0 Å deep: 401.86", "N bonded to 3 H and Ga, 0.0 Å deep: 403.77", "N bonded to 4 Ga, 2.6 Å deep: 400.93"], "structure": {"about": "In Å, with z along the outward normal. The atoms with lines are numbered, and the rest of the species and the slab's nearest atoms follow.", "cell_ang": [[11.006, 0.0, 0.0], [-5.503, 9.531, 0.0], [0.0, 0.0, 27.0]], "atoms": ["O1 0.00 0.00 0.00", "C2 0.86 -0.78 0.45", "C3 0.89 -1.09 1.93", "N4 1.79 0.37 -2.28", "O 1.76 -1.35 -0.26", "H 0.70 -2.15 2.08", "H 0.15 -0.51 2.47", "H 1.89 -0.89 2.33", "H 0.99 0.92 -1.98", "H 2.63 0.92 -2.07", "H 1.77 -0.43 -1.58", "H 1.68 -2.47 -1.61", "Ga 1.73 0.09 -4.23", "H -0.68 -0.88 -1.65", "H -0.75 1.01 -1.63", "H 3.71 -1.05 -1.77", "H 2.50 2.94 -1.84", "N 1.72 -3.29 -2.23", "H 0.82 2.99 -1.91", "H 4.58 0.66 -1.93", "N 4.39 1.61 -2.24", "N -1.18 -1.56 -2.22", "N 0.80 1.68 -4.81", "N -0.95 1.81 -2.22", "N 1.70 3.41 -2.25", "N 3.57 0.08 -4.80", "H 2.58 -3.81 -1.99", "H 0.89 -3.86 -2.01", "H -0.86 -2.45 -1.86", "N 0.81 -1.51 -4.78", "N 4.52 -1.47 -2.21", "H 4.47 -2.42 -1.85"]}, "run_times": ["the ground state of a slab in VASP, in PBEsol and then r²SCAN, with its answer to a field (152 atoms): 2,177 s on 16 vCPUs (AMD EPYC).", "the ground state of a slab in VASP, in PBEsol and then r²SCAN and then HSE06 (152 atoms): 3,459 s on 16 vCPUs (AMD EPYC).", "a core hole of a slab in VASP, in PBEsol and then r²SCAN, 4 runs (152 atoms): 607 to 811 s each on 16 vCPUs (AMD EPYC, Intel Xeon).", "a core hole of a slab in VASP, in PBEsol and then r²SCAN and then HSE06, 4 runs (152 atoms): 2,250 to 3,319 s each on 16 vCPUs (AMD EPYC)."]}